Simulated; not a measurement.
{"material": "amorphous SiO₂/largely crystalline HfO₂ with an oxide layer of 75% Sr and 25% Eu", "family": "dipole layers between amorphous silica and largely crystalline hafnia", "design": {"dopant": "Eu", "codopant": "Sr", "share": 75}, "added_cations_1e14_per_cm2": {"Eu": 1.81, "Sr": 5.44}, "method": "Learned potentials made this structure. NEP89 quenched the two films, and PET-MAD relaxed them, and then, with every mass set to 25 u, melted the middle of the stack at 5000 K, held it at 3200 K for 4.5 ps, cooled it to 1400 K in 9 ps and then to 100 K, and relaxed it. r²SCAN in VASP at 420 eV (PAW, Γ point, dipole correction) then relaxed it for up to 12 steps, towards 0.12 eV/Å. Atoms tagged 0 stayed where the potentials put them, and those tagged 2 moved as one body. A threshold shift is the vacuum step of a blank, which is the same stack with a layer of HfO₂, less this stack's. The learned potential is poor for open 4f shells, so it melted Y in place of Eu, and only the DFT relaxation tells the two apart. There Eu is trivalent, with its 4f electrons held in the core, so their levels are left out of the gap. Our DFT code has no PAW file of Eu, Gd or Yb with 4f in the core, so VASP calculated these cells. The undoped ones are our DFT code's.", "check_against_measurements": "This method missed its check: for six elements, differences between mean shifts were 0.32 V off, where 0.25 was allowed and predicting no change gives 0.44. That supports a large change's direction, and not its size. The other quantities are unchecked. No measured shift was compared for Eu. Measured with Sr alone, in other stacks: the most negative of five caps of unknown dose (Kirsch et al., Applied Physics Letters, 2008), whose shifts were 0.25 to 0.6 V in size (Sivasubramani et al., VLSI Symposium 2007).", "limits": "There is no silicon channel, gate metal or fixed charge, and the layer was put at the interface by hand. The potentials have no explicit long-range electrostatics. PET-MAD's energies favour large dipoles more than r²SCAN's do, so it probably exaggerates differences between layers. The slab's free faces can set its gap. The melt's height is fixed by an assumed volume for each oxide, which the added thickness mostly repeats.", "note": "This is one small glass. Its step scatters from glass to glass by 0.6 to 1.2 V, depending on the layer, so only the mean of many is a prediction. A state's shares are of its weight inside VASP's PAW spheres, and another division would give other shares.", "zero_of_the_shifts": "The blank only adds HfO₂ to HfO₂, which should shift nothing, yet its vacuum step lies 0.26 ± 0.05 V from that of the stack with no layer, for an unknown cause. So the zero of these shifts is unsure by about that much, and those from the blank were mostly more negative than the measured ones.", "threshold_shift_of_all_cells_V": {"mean": -1.008, "standard_error": 0.083, "cells": 128, "mean_from_the_stack_with_no_layer": -0.743}, "r2SCAN": {"vacuum_step_hafnia_less_silica_eV": -1.309, "slab_gap_eV": 3.249, "highest_filled_state_shares": {"O": 0.98, "Si": 0.01, "Hf": 0.0, "Sr": 0.01, "Eu": 0.0}, "lowest_empty_state_shares": {"O": 0.26, "Si": 0.02, "Hf": 0.31, "Sr": 0.07, "Eu": 0.33}, "threshold_shift_V": 0.762, "largest_force_left_eV_per_angstrom": 0.3, "dopants": {"Eu": {"effective_coordination_number": 4.93, "oxygen_bond_angstrom": 2.298, "share_of_its_oxygens_on_Si": 0.44, "share_of_its_oxygens_on_Hf": 0.56}, "Sr": {"effective_coordination_number": 5.31, "oxygen_bond_angstrom": 2.494, "share_of_its_oxygens_on_Si": 0.61, "share_of_its_oxygens_on_Hf": 0.61}}, "Si_O_Si_bridges": 41, "oxygens_on_one_Si": 15, "O_O_bonds": 0}, "structure_from_the_learned_potentials": {"cell_angstrom": [10.5, 10.5, 29.0], "elements": "O O Si Si O O O O O Si O O O Si Si Si O O Si O Si O O Si O Si O Si O O O O O O O Si Si O Si O Si Si Si O O O Si Si O Si O O O O Si O O Si O O O O O O Si O O O O O Si O Hf O O O O Hf Hf Hf O O O O O Hf O Hf O Hf O O O O Hf Hf O O Hf O O O Hf Hf Hf O O O O Hf O O Hf O O Hf Hf O O O O O O O O Hf O Hf O O O O Hf O O O Hf Hf O Hf O O Hf O Sr O O Sr O O Eu O Eu Sr Sr O O O Sr O Sr", "tags": "01011100010100111110101100111011011000000010000101000001101110110101001122121222111121212111222212121112122211222112112212211112111212212221121211111111111111111", "positions_angstrom": [[4.548, 9.423, 6.193], [9.893, 3.492, 9.236], [1.286, 8.733, 8.802], [0.517, 2.423, 9.708], [9.153, 2.202, 17.964], [3.779, 10.406, 9.785], [8.358, 1.677, 8.364], [8.595, 7.397, 7.657], [8.01, 4.345, 7.469], [2.638, 2.687, 11.819], [7.079, 8.586, 5.704], [10.426, 1.243, 10.663], [4.397, 6.359, 8.58], [4.321, 5.8, 7.084], [2.808, 7.499, 14.291], [1.142, 8.662, 11.957], [8.82, 8.464, 10.065], [8.533, 5.788, 12.543], [7.746, 5.569, 11.032], [0.946, 1.65, 8.346], [9.351, 7.24, 9.099], [2.76, 8.645, 8.115], [5.928, 1.448, 9.575], [10.425, 1.801, 16.808], [8.089, 6.135, 5.478], [7.242, 4.876, 6.124], [4.382, 7.713, 14.583], [4.242, 1.368, 9.586], [1.915, 7.84, 15.59], [6.336, 0.711, 5.222], [2.45, 8.3, 12.864], [3.128, 3.602, 13.078], [6.229, 2.314, 7.261], [7.87, 3.965, 15.406], [10.437, 2.887, 15.598], [0.662, 1.818, 6.735], [0.393, 9.435, 6.128], [3.767, 2.085, 8.196], [6.037, 2.273, 5.663], [2.039, 2.406, 6.159], [8.977, 3.139, 7.933], [6.831, 1.205, 8.262], [0.22, 1.0, 12.237], [0.237, 0.528, 5.829], [6.647, 10.227, 7.641], [4.456, 2.57, 5.523], [3.451, 2.866, 6.778], [7.609, 8.484, 11.188], [1.895, 8.942, 5.686], [9.337, 7.152, 13.017], [9.952, 2.892, 6.65], [6.951, 3.549, 5.152], [3.434, 4.455, 7.06], [9.718, 8.455, 5.534], [8.378, 7.651, 6.07], [3.99, 2.227, 11.024], [1.656, 3.21, 10.596], [3.227, 8.516, 6.541], [6.601, 9.676, 11.083], [0.188, 7.355, 12.149], [0.328, 9.915, 12.628], [3.613, 6.975, 6.214], [9.16, 0.776, 15.987], [2.909, 3.923, 15.873], [6.135, 9.835, 6.143], [8.855, 5.891, 9.866], [0.512, 7.299, 8.979], [8.316, 8.378, 12.682], [0.296, 9.447, 7.741], [5.799, 5.492, 6.518], [3.391, 4.557, 14.4], [1.515, 9.05, 10.417], [1.457, 0.198, 22.318], [5.292, 8.952, 21.839], [3.879, 7.242, 20.021], [0.089, 0.202, 23.791], [9.128, 7.084, 19.925], [9.294, 1.948, 23.419], [1.456, 7.198, 22.317], [9.294, 8.946, 23.421], [9.47, 6.95, 14.596], [3.569, 1.874, 17.902], [9.33, 0.197, 19.768], [3.631, 8.88, 17.994], [5.337, 7.201, 23.797], [2.403, 7.234, 18.631], [8.149, 0.198, 23.847], [10.353, 5.375, 19.722], [2.569, 1.948, 22.035], [5.065, 5.506, 19.736], [6.219, 8.63, 18.085], [1.214, 3.745, 20.19], [0.09, 7.201, 23.792], [8.149, 3.699, 23.846], [4.041, 8.947, 23.422], [6.706, 7.198, 22.323], [6.823, 6.99, 11.023], [0.042, 5.454, 21.834], [10.133, 8.868, 19.687], [7.817, 1.948, 22.035], [9.119, 3.695, 20.062], [6.752, 1.66, 14.268], [2.614, 3.809, 18.013], [1.456, 3.698, 22.318], [2.416, 0.114, 18.358], [8.148, 7.197, 23.848], [5.337, 0.2, 23.796], [7.818, 5.449, 22.034], [6.44, 5.316, 18.281], [10.372, 2.022, 19.758], [7.82, 8.948, 22.035], [5.338, 3.7, 23.798], [4.041, 5.448, 23.424], [1.27, 5.515, 18.122], [6.421, 3.66, 20.215], [4.042, 1.947, 23.424], [8.582, 2.192, 14.701], [0.993, 0.53, 16.878], [0.042, 8.953, 21.835], [5.291, 5.453, 21.84], [1.158, 7.106, 20.211], [0.089, 3.7, 23.79], [2.896, 3.699, 23.846], [1.143, 8.846, 18.336], [9.015, 5.332, 18.032], [5.062, 1.923, 19.645], [0.958, 2.636, 17.989], [6.706, 0.197, 22.324], [1.338, 0.462, 20.024], [3.937, 3.781, 19.558], [3.83, 5.864, 17.863], [2.897, 0.198, 23.846], [7.709, 7.075, 18.347], [0.042, 1.953, 21.833], [2.57, 8.949, 22.031], [6.366, 0.212, 20.129], [9.293, 5.448, 23.42], [6.705, 3.699, 22.323], [5.29, 1.954, 21.84], [7.734, 3.728, 18.59], [9.004, 8.59, 17.906], [2.896, 7.198, 23.845], [5.094, 8.996, 19.737], [2.569, 5.449, 22.033], [4.602, 8.21, 10.003], [4.996, 4.78, 14.587], [7.075, 4.164, 11.186], [10.377, 9.061, 15.885], [1.714, 1.564, 12.565], [9.455, 1.685, 12.976], [4.934, 7.468, 16.613], [2.51, 5.876, 14.066], [7.057, 5.682, 14.527], [6.77, 1.747, 11.798], [0.118, 5.245, 15.909], [6.992, 6.893, 16.265], [6.458, 7.172, 20.142], [3.925, 0.192, 19.795], [7.698, 0.151, 17.99], [6.34, 2.246, 18.053], [5.304, 2.653, 15.878]]}, "structure_after_r2SCAN": {"cell_angstrom": [10.5, 10.5, 29.0], "elements": "O O Si Si O O O O O Si O O O Si Si Si O O Si O Si O O Si O Si O Si O O O O O O O Si Si O Si O Si Si Si O O O Si Si O Si O O O O Si O O Si O O O O O O Si O O O O O Si O Hf O O O O Hf Hf Hf O O O O O Hf O Hf O Hf O O O O Hf Hf O O Hf O O O Hf Hf Hf O O O O Hf O O Hf O O Hf Hf O O O O O O O O Hf O Hf O O O O Hf O O O Hf Hf O Hf O O Hf O Sr O O Sr O O Eu O Eu Sr Sr O O O Sr O Sr", "tags": "01011100010100111110101100111011011000000010000101000001101110110101001122121222111121212111222212121112122211222112112212211112111212212221121211111111111111111", "positions_angstrom": [[4.548, 9.423, 6.193], [9.868, 3.5, 9.24], [1.286, 8.733, 8.802], [0.529, 2.459, 9.673], [9.445, 2.718, 17.4], [3.898, 10.411, 9.81], [8.358, 1.677, 8.364], [8.595, 7.397, 7.657], [8.01, 4.345, 7.469], [2.649, 2.859, 11.703], [7.079, 8.586, 5.704], [10.516, 1.262, 10.639], [4.397, 6.359, 8.58], [4.321, 5.8, 7.084], [3.326, 7.765, 13.875], [1.358, 8.9, 11.839], [8.786, 8.425, 10.052], [9.039, 5.952, 12.628], [8.076, 5.562, 11.252], [0.946, 1.65, 8.346], [9.357, 7.226, 9.09], [2.76, 8.645, 8.115], [5.977, 1.493, 9.601], [10.824, 2.256, 16.296], [8.089, 6.135, 5.478], [7.242, 4.876, 6.124], [4.948, 7.695, 13.909], [4.282, 1.394, 9.586], [2.846, 8.371, 15.301], [6.336, 0.711, 5.222], [2.8, 8.587, 12.532], [3.084, 3.902, 12.844], [6.229, 2.314, 7.261], [7.861, 4.261, 15.309], [10.654, 3.294, 15.042], [0.662, 1.818, 6.735], [0.393, 9.435, 6.128], [3.767, 2.085, 8.196], [6.037, 2.273, 5.663], [2.039, 2.406, 6.159], [8.977, 3.139, 7.933], [6.831, 1.205, 8.262], [0.301, 1.137, 12.221], [0.237, 0.528, 5.829], [6.647, 10.227, 7.641], [4.456, 2.57, 5.523], [3.451, 2.866, 6.778], [7.699, 8.45, 11.284], [1.895, 8.942, 5.686], [9.737, 7.408, 12.986], [9.952, 2.892, 6.65], [6.951, 3.549, 5.152], [3.434, 4.455, 7.06], [9.718, 8.455, 5.534], [8.378, 7.651, 6.07], [3.982, 2.3, 10.966], [1.659, 3.316, 10.479], [3.227, 8.516, 6.541], [6.631, 9.588, 11.164], [0.463, 7.562, 11.934], [0.553, 10.07, 12.67], [3.613, 6.975, 6.214], [9.628, 1.128, 15.609], [2.963, 4.367, 15.602], [6.135, 9.835, 6.143], [8.9, 5.869, 9.878], [0.512, 7.299, 8.979], [8.561, 8.503, 12.687], [0.296, 9.447, 7.741], [5.799, 5.492, 6.518], [3.46, 4.85, 14.117], [1.502, 9.306, 10.294], [1.816, 0.76, 21.78], [5.65, 9.514, 21.301], [4.242, 7.803, 19.529], [0.447, 0.763, 23.253], [9.461, 7.615, 19.416], [9.652, 2.509, 22.88], [1.815, 7.76, 21.779], [9.652, 9.508, 22.883], [10.204, 7.48, 14.485], [3.87, 2.453, 17.557], [9.694, 0.729, 19.212], [4.007, 9.476, 17.572], [5.696, 7.763, 23.259], [2.78, 7.791, 18.166], [8.507, 0.759, 23.308], [10.642, 5.94, 19.208], [2.927, 2.51, 21.496], [5.437, 6.057, 19.224], [6.588, 9.162, 17.565], [1.601, 4.297, 19.634], [0.448, 7.762, 23.254], [8.507, 4.26, 23.307], [4.4, 9.508, 22.884], [7.064, 7.76, 21.785], [7.026, 6.894, 11.364], [0.4, 6.015, 21.296], [10.481, 9.383, 19.169], [8.175, 2.51, 21.497], [9.466, 4.24, 19.464], [6.984, 1.706, 14.289], [2.868, 4.352, 17.78], [1.815, 4.26, 21.779], [2.795, 0.668, 17.946], [8.507, 7.759, 23.31], [5.696, 0.762, 23.258], [8.176, 6.011, 21.496], [6.784, 5.871, 17.768], [10.637, 2.554, 19.234], [8.178, 9.509, 21.497], [5.696, 4.262, 23.259], [4.399, 6.009, 22.885], [1.601, 6.097, 17.692], [6.806, 4.216, 19.673], [4.4, 2.508, 22.886], [8.718, 2.563, 14.533], [1.539, 1.113, 16.334], [0.401, 9.514, 21.296], [5.649, 6.014, 21.302], [1.489, 7.694, 19.702], [0.447, 4.261, 23.252], [3.255, 4.26, 23.307], [1.515, 9.41, 17.845], [9.354, 5.884, 17.502], [5.409, 2.479, 19.186], [1.217, 3.168, 17.496], [7.065, 0.759, 21.786], [1.674, 1.032, 19.542], [4.305, 4.333, 19.19], [4.162, 6.363, 17.442], [3.255, 0.759, 23.308], [8.056, 7.602, 17.79], [0.4, 2.514, 21.294], [2.929, 9.51, 21.493], [6.735, 0.744, 19.626], [9.652, 6.01, 22.881], [7.064, 4.26, 21.785], [5.649, 2.515, 21.301], [8.039, 4.255, 17.943], [9.38, 9.097, 17.406], [3.254, 7.759, 23.306], [5.467, 9.551, 19.234], [2.927, 6.01, 21.495], [4.64, 8.198, 10.042], [5.071, 4.899, 14.204], [7.433, 4.188, 11.678], [10.977, 9.534, 15.501], [1.759, 1.777, 12.539], [9.473, 1.786, 12.841], [5.221, 8.061, 16.119], [2.69, 6.244, 13.755], [7.002, 5.992, 14.085], [6.97, 1.584, 11.826], [0.499, 5.551, 15.574], [7.294, 7.347, 15.744], [6.819, 7.728, 19.615], [4.292, 0.738, 19.359], [8.025, 0.645, 17.457], [6.638, 2.731, 17.592], [5.387, 2.919, 15.564]]}, "run_times": ["melt and quench of 2 cells with the learned potential PET-MAD, 64 runs (161 atoms): 1,931 to 5,747 s each on 4 vCPUs (AMD EPYC, Intel Xeon).", "r²SCAN relaxation in VASP, 128 runs (161 atoms): 1,063 to 5,224 s each on 16 vCPUs (AMD EPYC, Intel Xeon).", "HSE06 single point in VASP, 4 runs (161 atoms): 1,303 to 2,457 s each on 16 vCPUs (AMD EPYC, Intel Xeon)."]}